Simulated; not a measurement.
{"formula": "CoGa2Al", "space_group": "Cmcm", "property": "orbital make-up of the electronic states", "method": {"name": "r²SCAN, with Löwdin's projections of the states", "program": "our DFT code", "known_error": "In our tests on 61 crystals, our DFT code and VASP agreed within 0.05 eV on a centre and 1 point on a share nine times in ten, but another choice of orbitals often changes a share by 10 to 60% of itself, and typically moves a centre by 0.1 eV, or by 0.3 for an early metal's d and 0.7 for a metal's p."}, "notes": ["Our DFT code projects the states on free atoms' orbitals, made orthogonal by Löwdin's method, and our own script averages over energy, so counts and shares are approximate.", "A shell's centre is the mean energy of the middle 80% of its filled states, over all its element's atoms, and its marks are the means around their 10% and 90% points. Its count includes its share of the bonds, so a formally empty shell has one too.", "Energies are from the Fermi level, and states are counted down to −12 eV, or −17 for Ga 4s, Ga 4p and Al 3p. A shell may have gaps between its marks, so its centre is a mean and needn't be a level. Weight in a distant band can pull a mark far out, and the centre too.", "Densities of states are of both spins, and are converged to about 5%, except beside narrow peaks and in dips. Those at the Fermi level are averaged over about 0.1 eV, so beside a steep edge they take in its tail.", "The rest of the states lies in shells that aren't named, such as most elements' outer s, or in no orbital, as between the atoms. Most metals' empty p shells aren't projected on, so their neighbours' counts and shares take in part of that weight.", "The remaining notes are on the crystal's structure and ground state.", "r²SCAN puts the magnetic metals Cr, Fe and Co too low in energy beside many of their compounds, so one that has been made can seem unstable, most of all where that element is among its competing phases.", "r²SCAN can give a metal moments that are too large, or that the real one lacks, and can choose the wrong order."], "structure": {"cell": {"a": 3.064, "b": 9.016, "c": 8.043}, "sites": [["Co", "4c", 0, 0.235, 0.25], ["Ga", "8f", 0, 0.3619, 0.5395], ["Al", "4c", 0, 0.9522, 0.25]], "relaxed_in": "r²SCAN", "starting_structure": "a calculated one from the Alexandria database"}, "values": {"filled_shells": {"Co 3d": {"electrons_per_atom": 8.0, "centre_eV": -2.12, "lower_mark_eV": -3.8, "upper_mark_eV": -1.0}, "Ga 4s": {"electrons_per_atom": 1.0, "centre_eV": -6.86, "lower_mark_eV": -11.1, "upper_mark_eV": -2.6}, "Ga 4p": {"electrons_per_atom": 2.2, "centre_eV": -4.52, "lower_mark_eV": -9.5, "upper_mark_eV": -1.1}, "Al 3p": {"electrons_per_atom": 1.9, "centre_eV": -4.83, "lower_mark_eV": -10.1, "upper_mark_eV": -1.5}}, "states_at_the_fermi_level_per_eV_per_atom": 0.26, "mean_states_per_eV_per_atom_in_ranges_from_the_fermi_level": {"−1.5 to 0 eV": 0.47, "−0.3 to 0 eV": 0.23, "0 to 0.3 eV": 0.28, "0 to 1.5 eV": 0.33}, "shares_at_the_fermi_level_percent": {"Co 3d": 40, "Ga 4p": 29, "Al 3p": 8, "Ga 4s": 7, "the rest": 16}, "states_at_the_fermi_level_per_eV_per_atom_of_its_element": {"Co 3d": 0.42, "Ga 4s": 0.035, "Ga 4p": 0.15, "Al 3p": 0.088}}, "ground_state": {"method": "r²SCAN", "program": "our DFT code", "energy_above_hull_meV_per_atom": 87, "magnetic_order": "antiferromagnetic"}, "notes_on_the_results": {"notes": ["Within 1.5 eV of the Fermi level the density of states, per eV and atom and averaged over about 0.1 eV, is highest (0.99) at −1.40 eV. Within 1.5 eV of the Fermi level it is lowest (0.20) at −0.25 eV."]}, "run_times": {"this_property": ["Our DFT code, r²SCAN single point with density of states (8 atoms, 720 k-points, 4,232-point k-mesh for the density of states, spin-polarised): 2.2 min on 16 vCPUs (AMD EPYC)."]}}